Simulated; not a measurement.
{"formula": "C18H38N4O8", "space_group": "P-1", "property": "relaxed structure and formation energy", "method": {"name": "r²SCAN+rVV10", "program": "dft", "known_error": "On molecular and organic crystals with hydrogen in our tests, none with a Hubbard U, it put 14 formation energies 0.1 eV per atom below their measured enthalpies, and made volumes 5% too small, on average. Its competing phases and elements may have used any of our builds. Put on one zero, their energies agreed within 0.13 meV per atom in nine of ten, but about one magnetic run in fifty ended in another state."}, "notes": ["The hull is built from a list of measured and predicted phases of these elements, in the same method. Most of those were relaxed by a learned potential and then loosely by DFT, which in a few left the potential's cell as it was.", "The formation energy leaves out zero-point energy, which matters with so much hydrogen, and in our tests those of compounds rich in N–H bonds lay 0.06 to 0.19 eV per atom below their measured enthalpies.", "The cohesive energy is relative to free atoms, and not to free molecules.", "An organic compound can lie far above the hull and still keep, since its bonds change only over high barriers.", "The groups are judged by their atoms' distances, and leave out bonds to metals.", "A label such as C1 counts that element's sites, in the structure's order.", "The formation energy is relative to graphite, H₂ molecules, O₂ molecules and N₂ molecules.", "Our list of phases has no other structure of this formula, so none was compared.", "In a crystal of molecules, the gap in r²SCAN+rVV10 was typically 35 to 45% narrower than by G₀W₀ in our tests."], "values": {"formation_energy_eV_per_atom": -0.438, "energy_above_hull_meV_per_atom": 76, "cohesive_energy_eV_per_atom": 4.4, "band_gap_eV": 5.37, "gap_is_direct": false, "least_direct_gap_eV": 5.5, "density_g_per_cm3": 1.39, "volume_Å3_per_atom": 7.71, "magnetic_order": "none", "covalent_groups_of_non_metals_per_formula_unit": {"C6H8O4": 1, "C6H13N2O": 2, "H2O": 2}, "dimensions_of_bonding": 0, "is_polar": false, "nearest_neighbours_Å": {"H–O": 0.98, "H–N": 1.02, "C–H": 1.09, "C–O": 1.24}, "neighbours": {"C1, C2, C5 and C6": "2 H at 1.09 to 1.10 Å (107 to 108° apart) and 2 C at 1.51 to 1.54 Å (C–C–C 111 to 113°)", "C3": "2 O at 1.26 and 1.27 Å (123° apart) and 1 C at 1.52 Å", "C4": "1 O at 1.24 Å, 1 N at 1.33 Å (O–C–N 123°) and 1 C at 1.51 Å", "C7": "1 H at 1.10 Å and 3 C (1 at 1.51, 1 at 1.53 and 1 at 1.54 Å)", "C8 and C9": "2 H at 1.09 Å (108 to 109° apart), 1 N at 1.48 to 1.49 Å and 1 C at 1.51 to 1.52 Å (N–C–C 110°)", "H1, H2, H3, H4, H6, H10, H11, H12, H13, H14, H15, H16 and H19": "1 C at 1.09 to 1.10 Å", "H5": "1 O at 0.99 Å, facing 1 O at 1.70 Å (O–H···O 177°)", "H7": "1 O at 0.98 Å, facing 1 O at 1.77 Å (O–H···O 169°)", "H8": "1 N at 1.02 Å, facing 1 O at 2.07 Å (N–H···O 139°)", "H9 and H18": "1 N at 1.05 to 1.06 Å, facing 1 O at 1.64 to 1.67 Å (N–H···O 170 to 171°)", "H17": "1 N at 1.02 Å, facing 1 O at 1.85 Å (N–H···O 170°)", "O1, O2 and O4": "1 C at 1.24 to 1.27 Å", "O3": "2 H at 0.98 and 0.99 Å (104° apart)", "N1": "2 H at 1.02 Å (118° apart) and 1 C at 1.33 Å", "N2": "2 H at 1.05 and 1.06 Å (107° apart) and 2 C at 1.48 and 1.49 Å (C–N–C 111°)"}, "lowest_mixture_of_other_formulas": [{"formula": "NH3·H2O", "space_group": "Pbca", "share_of_atoms": 0.412, "formation_energy_eV_per_atom": -0.675}, {"formula": "C", "share_of_atoms": 0.228}, {"formula": "CH4", "space_group": "I-43m", "share_of_atoms": 0.184, "formation_energy_eV_per_atom": -0.258, "structure_is_from": "the Materials Project"}, {"formula": "H2O", "space_group": "R-3", "share_of_atoms": 0.176, "formation_energy_eV_per_atom": -1.067, "structure_is_from": "the Materials Project"}], "energy_above_that_mixture_meV_per_atom": 76}, "structure": {"cell": {"a": 5.758, "b": 7.625, "c": 12.574, "alpha": 76.97, "beta": 81.78, "gamma": 78.29}, "sites": [["C", "2i", 0.0018, 0.2376, 0.0507], ["C", "2i", 0.0787, 0.5563, 0.9578], ["C", "2i", 0.166, 0.8694, 0.8678], ["C", "2i", 0.1834, 0.3787, 0.3667], ["C", "2i", 0.2972, 0.6633, 0.3872], ["C", "2i", 0.3128, 0.5997, 0.1985], ["C", "2i", 0.3484, 0.514, 0.3184], ["C", "2i", 0.4464, 0.81, 0.339], ["C", "2i", 0.4563, 0.7519, 0.1543], ["H", "2i", 0.0015, 0.2029, 0.9706], ["H", "2i", 0.0774, 0.5258, 0.8767], ["H", "2i", 0.1075, 0.7241, 0.3889], ["H", "2i", 0.1233, 0.6548, 0.1927], ["H", "2i", 0.1507, 0.7768, 0.6109], ["H", "2i", 0.184, 0.1964, 0.0736], ["H", "2i", 0.1804, 0.9388, 0.6604], ["H", "2i", 0.1808, 0.1282, 0.4702], ["H", "2i", 0.2119, 0.9462, 0.2214], ["H", "2i", 0.2636, 0.5184, 0.9776], ["H", "2i", 0.3332, 0.6044, 0.472], ["H", "2i", 0.3526, 0.2995, 0.8446], ["H", "2i", 0.3662, 0.4952, 0.1485], ["H", "2i", 0.4063, 0.9193, 0.3848], ["H", "2i", 0.3629, 0.2459, 0.6627], ["H", "2i", 0.4216, 0.8189, 0.0703], ["H", "2i", 0.4617, 0.188, 0.4292], ["H", "2i", 0.4894, 1.0003, 0.1903], ["H", "2i", 0.4663, 0.5553, 0.6758], ["O", "2i", 0.0316, 0.5832, 0.6483], ["O", "2i", 0.0809, 0.9942, 0.7905], ["O", "2i", 0.2136, 0.8929, 0.5919], ["O", "2i", 0.3842, 0.8292, 0.8807], ["N", "2i", 0.2803, 0.2234, 0.43], ["N", "2i", 0.3948, 0.8915, 0.2241]], "relaxed_in": "r²SCAN+rVV10", "before_relaxation": {"source": "a measured one from the Crystallography Open Database", "space_group": "P-1", "cell": {"a": 5.845, "b": 7.77, "c": 13.099, "alpha": 75.34, "beta": 81.76, "gamma": 78.45}, "sites": [["C", "2i", 0.0019, 0.2397, 0.0484], ["C", "2i", 0.0792, 0.558, 0.9604], ["C", "2i", 0.1613, 0.8722, 0.8732], ["C", "2i", 0.1907, 0.3786, 0.3733], ["C", "2i", 0.2917, 0.6693, 0.3817], ["C", "2i", 0.319, 0.5924, 0.2056], ["C", "2i", 0.35, 0.5161, 0.3229], ["C", "2i", 0.4361, 0.8169, 0.3309], ["C", "2i", 0.4597, 0.7439, 0.1576], ["H", "2i", 0.0084, 0.2138, 0.9777], ["H", "2i", 0.084, 0.5325, 0.8897], ["H", "2i", 0.1227, 0.721, 0.3804], ["H", "2i", 0.1507, 0.6391, 0.1969], ["H", "2i", 0.151, 0.799, 0.6125], ["H", "2i", 0.1622, 0.2043, 0.0714], ["H", "2i", 0.174, 0.939, 0.6618], ["H", "2i", 0.205, 0.141, 0.4709], ["H", "2i", 0.224, 0.941, 0.213], ["H", "2i", 0.2406, 0.5236, 0.9821], ["H", "2i", 0.324, 0.6203, 0.4567], ["H", "2i", 0.3706, 0.3049, 0.8405], ["H", "2i", 0.3707, 0.4946, 0.1671], ["H", "2i", 0.3923, 0.916, 0.3687], ["H", "2i", 0.3951, 0.2323, 0.6635], ["H", "2i", 0.4289, 0.7953, 0.0826], ["H", "2i", 0.451, 0.1947, 0.4315], ["H", "2i", 0.481, 0.985, 0.1854], ["H", "2i", 0.4832, 0.5435, 0.6694], ["O", "2i", 0.0216, 0.5862, 0.6387], ["O", "2i", 0.0782, 0.9904, 0.7958], ["O", "2i", 0.2039, 0.8983, 0.5987], ["O", "2i", 0.3734, 0.8407, 0.8893], ["N", "2i", 0.2911, 0.2244, 0.4335], ["N", "2i", 0.3936, 0.888, 0.2178]]}}, "measured": ["Measured at 200 K: a = 5.845 Å, b = 7.770 Å, c = 13.099 Å, α = 75.34°, β = 81.76° and γ = 78.45° (Smith and Wermuth, Acta Crystallographica C, 2013; COD 2019166). The relaxed volume is 6.6% smaller. In the measured cell, the relaxed fractional coordinates put every atom but H within 0.16 Å of its measured place, and every H within 0.25 Å. A measured place of H is often rough, above all where it was found with X-rays, which hardly see H and put it too near the atom that it is bonded to."], "notes_on_the_results": {"notes": ["DFT reaches this structure both by itself and after a learned potential has taken the relaxation's first steps. No distortion of lower symmetry was looked for, except any that an order of spins or orbitals brings, so the crystal may be unstable against one.", "Its volume ends 7% smaller than in the measured structure from which it began. The calculation leaves out thermal and zero-point expansion.", "The strongest bonds, judged by their lengths, form separate C₆H₁₃ON₂, C₆H₈O₄ and H₂O groups, and the shortest contact between those is H–O at 1.64 Å. Between atoms other than H it is O–O at 2.69 Å.", "No moments survive from a start with parallel spins.", "The band gap is indirect, from the zone-boundary point k = (0.5, 0, 0) to the zone-boundary point k = (0, 0.5, 0.5). The least direct gap lies at the zone-boundary point k = (0.5, 0.5, 0). Here k is in the reciprocal axes of the conventional cell."]}, "run_times": {"relaxation_and_ground_state": ["The learned potential PET-MAD, first guess at the structure, which DFT may not use (68 atoms): 45 s on 4 vCPUs (AMD EPYC).", "r²SCAN+rVV10 single point, 2 runs (68 atoms, 24 k-points, spin-polarised): 15 s each on 16 vCPUs (AMD EPYC).", "r²SCAN+rVV10 relaxation, 4 runs (68 atoms): from 19 s (18 k-points, 9 steps) to 31 s (24 k-points, 14 steps) on 16 vCPUs (AMD EPYC), summing to 1.7 min.", "r²SCAN+rVV10 single point with band energies, 2 runs (68 atoms, 24 k-points): 15 s (bands at 60 k-points) and 21 s (bands at 81 k-points) on 16 vCPUs (AMD EPYC).", "Together these used 47 vCPU-minutes."]}}